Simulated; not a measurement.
{"formula": "Sr4CuRu3O12", "space_group": "I4/mmm", "property": "relaxed structure and formation energy", "method": {"name": "r²SCAN+U (U = 3 eV on Cu)", "program": "dft", "known_error": "On oxides, oxysalts and halides of mono- and divalent Cu in our tests, each left out of the fit of its elements' energies, it missed measured formation enthalpies by 0.02 eV per atom on average. Its competing phases and elements may have used any of our builds. Put on one zero, their energies agreed within 0.13 meV per atom in nine of ten, but about one magnetic run in fifty ended in another state."}, "notes": ["A learned potential took the relaxation's first steps, and DFT finished it. No distortion of lower symmetry was looked for, except any that an order of spins or orbitals brings, so the crystal may be unstable against one.", "The hull is built from a list of measured and predicted phases of these elements, in the same method. Most of those were relaxed by a learned potential and then loosely by DFT, which in a few left the potential's cell as it was.", "The energies of the metals with a U, and of O₂, F₂ and Cl₂, each have a shift that is fitted to measured formation enthalpies.", "A label such as Ru1 counts that element's sites, in the structure's order.", "The formation energy is relative to fcc Sr (ferromagnetic in r²SCAN, unlike the real metal; the moments lower that metal by about 8 meV per Sr atom), Cu's fitted energy, hcp Ru and O₂'s fitted energy.", "Our list of phases has no other structure of this formula, so none was compared.", "The calculation leaves out spin–orbit coupling, which is strong on Ru, and can change or remove the moments, and with them the order and any gap.", "r²SCAN+U can choose the wrong magnetic order, or give one to a crystal that really has none.", "With a U, an order of the d orbitals can distort a crystal far more than it really does."], "caution": "Some of these results are doubtful; see the notes after them.", "values": {"formation_energy_eV_per_atom": -2.055, "energy_above_hull_meV_per_atom": 34, "band_gap_eV": 0.0, "states_at_fermi_level_per_eV_per_atom": 0.06, "unenhanced_sommerfeld_coefficient_mJ_per_K2_per_mol_of_atoms": 0.14, "density_g_per_cm3": 6.18, "volume_Å3_per_atom": 12.21, "magnetic_order": "antiferromagnetic", "kind_of_order_is_decided_in_this_method": true, "net_moment_μB_per_formula_unit": 0.0, "dimensions_of_bonding": 3, "is_polar": false, "nearest_neighbours_Å": {"Ru–O": 1.9, "Cu–O": 1.94, "Sr–O": 2.77}, "neighbours": {"Sr": "12 O (8 at 2.77 and 4 at 2.82 Å) [SrO₁₂ cuboctahedron]", "Cu": "6 O (2 at 1.94 and 4 at 2.07 Å) [CuO₆ octahedron]", "Ru1": "6 O (2 at 1.90 and 4 at 2.02 Å) [RuO₆ octahedron]", "Ru2": "6 O (4 at 1.92 and 2 at 1.97 Å) [RuO₆ octahedron]", "O1 and O4": "2 Ru at 1.92 to 2.02 Å (180° apart) and 4 Sr at 2.77 to 2.82 Å", "O2 and O3": "1 Ru at 1.90 to 1.92 Å, 1 Cu at 1.94 to 2.07 Å (Ru–O–Cu 180°) and 4 Sr at 2.77 to 2.82 Å"}, "shortest_distances_of_other_pairs_Å": {"Sr–Cu": 3.41, "Sr–Ru": 3.41, "Sr–Sr": 3.84, "Cu–Ru": 3.84, "Ru–Ru": 3.84}, "lowest_mixture_of_other_formulas": [{"formula": "Sr5Ru4O15", "space_group": "P-3c1", "share_of_atoms": 0.4, "formation_energy_eV_per_atom": -2.177, "structure_is_by_analogy": true}, {"formula": "SrRuO3", "space_group": "Pnma", "share_of_atoms": 0.25, "formation_energy_eV_per_atom": -2.141, "structure_is_from": "the Materials Project"}, {"formula": "Sr4Ru2O9", "space_group": "P321", "share_of_atoms": 0.25, "formation_energy_eV_per_atom": -2.408, "structure_is_from": "the Materials Project"}, {"formula": "CuO", "space_group": "C2/c", "share_of_atoms": 0.1, "formation_energy_eV_per_atom": -0.813, "structure_is_from": "the Materials Project"}], "energy_above_that_mixture_meV_per_atom": 34}, "structure": {"cell": {"a": 7.971, "c": 7.69}, "sites": [["Sr", "8f", 0.25, 0.25, 0.25], ["Cu", "2a", 0, 0, 0], ["Ru", "2b", 0, 0, 0.5], ["Ru", "4c", 0, 0.5, 0], ["O", "4d", 0, 0.5, 0.25], ["O", "4e", 0, 0, 0.2528], ["O", "8i", 0.2596, 0, 0], ["O", "8j", 0.247, 0.5, 0]], "relaxed_in": "r²SCAN+U (U = 3 eV on Cu)", "before_relaxation": {"source": "a calculated one from the Alexandria database", "space_group": "Im-3m", "cell": {"a": 7.941}, "sites": [["Sr", "8c", 0.25, 0.25, 0.25], ["Cu", "2a", 0, 0, 0], ["Ru", "6b", 0, 0.5, 0.5], ["O", "12d", 0.25, 0, 0.5], ["O", "12e", 0.2549, 0, 0]]}}, "notes_on_the_results": {"notes": ["The states at the Fermi level are averaged over about 0.1 eV. Its bands overlap so little that this average may be what gives it most of them, so they and the Sommerfeld coefficient are only rough.", "The crystal's relaxation began in space group Im-3m with 20 atoms in the primitive cell, and didn't keep that symmetry.", "Through its 12 O, Sr shares faces with 6 Sr, 2 Cu and 6 Ru, and corners with 12 Sr. Through its 6 O, Cu shares faces with 8 Sr, and corners with 6 Ru. Through its 6 O, each Ru shares faces with 8 Sr, and corners with 2 Cu and 4 Ru (Ru–O–Ru 180°).", "Against the structure on which the magnetic orders were first compared, the lowest one's relaxation strains the crystal by up to 1.5%.", "Occupations of the d shells' natural orbitals, out of 1 for each spin, with U = 3 eV on Cu: Cu, majority 1.00 × 2, 0.99, 0.98 × 2 and minority 1.00, 0.99 × 2, 0.97, 0.27.", "The electrons with a U may settle in several states, and this is the lowest that a search found in this cell. The orbitals with a U have less symmetry than the starting structure, and the atoms were free to follow.", "It has no gap, as the valence and conduction bands overlap, by at least 0.20 eV.", "The crystal comes out as a metal with its U, which suits insulators: a U favours moments, and an order of charges or orbitals that would open a gap can be missed."]}, "run_times": {"relaxation_and_ground_state": ["The learned potential PET-MAD, first guess at the structure, which DFT may not use (20 atoms): 13 s on 4 vCPUs (AMD EPYC).", "r²SCAN+U single point (20 atoms, 32 k-points, spin-polarised): 24 s on 4 vCPUs (Intel Xeon).", "r²SCAN+U search for the lowest filling of the orbitals, 3 runs (spin-polarised, light settings): from 42 s (40 atoms, 8 k-points) to 9.4 min (20 atoms, 3×3×3 k-mesh) on 4 vCPUs (Intel Xeon), summing to 17 min.", "r²SCAN+U single point, 15 runs: from 12 s (20 atoms, 5×5×5 k-mesh, light settings) to 41 s (40 atoms, 3×3×3 k-mesh, spin-polarised, light settings) on 4 vCPUs, summing to 5.7 min.", "r²SCAN+U single point, 12 runs (spin-polarised): from 12 s (20 atoms, 5×5×5 k-mesh, light settings) to 2.6 min (40 atoms, 96 k-points, light settings) on 16 vCPUs (Intel Xeon), summing to 11 min.", "r²SCAN+U relaxation, 10 runs (spin-polarised): from 42 s (20 atoms, 192 k-points, 8 steps) to 2.1 min (40 atoms, 256 k-points, 5 steps) on 16 vCPUs (Intel Xeon), summing to 15 min.", "r²SCAN+U single point with band energies, 2 runs (40 atoms, 256 k-points, spin-polarised): 55 s (bands at 6 k-points) and 2.8 min (bands at 58 k-points) on 16 vCPUs (Intel Xeon).", "Together these used 9.5 vCPU-hours."]}}